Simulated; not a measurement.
{"material": "amorphous La₅₃Si₃₀Ta₁₇ oxide", "nominal_atomic_percent": {"La": 18.79, "O": 64.54, "Si": 10.64, "Ta": 6.03}, "how_its_cells_were_made": "The learned potential PET-MAD-S 1.6 cooled 6 melts of about 100 atoms (starting temperature 3800 to 4100 K) at 84 to 91 K/ps, with its pressure corrected to DFT's, to 45% of their starting temperature, and then to 300 K in a few ps. VASP, in r²SCAN+rVV10 without spin, then relaxed each glass's atoms and volume at 0 K. Springs kept the hot anions from pairing. So fast a quench leaves more disorder than a real glass has, and the composition may really crystallise or unmix.", "cell": "Number 2 of 6. One cell's values scatter about the glass's.", "atoms_in_the_cell": {"La": 18, "O": 64, "Si": 11, "Ta": 6}, "structure": {"method": "A learned potential's quench, last relaxed in r²SCAN+rVV10 by our DFT code.", "cubic_cell_side_angstrom": 11.367, "positions_angstrom": {"La": [[8.15, 1.4, 3.6], [0.1, 8.26, 3.17], [2.06, 11.2, 2.3], [10.37, 6.37, 10.96], [5.6, 6.57, 6.35], [7.39, 11.3, 9.39], [2.9, 6.78, 9.82], [3.3, 3.41, 0.99], [8.42, 9.22, 5.37], [4.86, 3.78, 8.52], [0.07, 6.32, 6.75], [6.25, 6.41, 10.93], [10.91, 2.26, 6.6], [8.31, 9.33, 1.49], [2.86, 11.09, 9.73], [8.45, 5.76, 2.64], [8.45, 3.84, 8.81], [10.35, 2.01, 11.32]], "O": [[10.29, 7.27, 8.63], [9.21, 9.67, 8.22], [3.79, 8.46, 5.86], [7.52, 7.71, 7.17], [2.14, 1.95, 6.21], [10.35, 9.11, 0.3], [8.18, 6.18, 9.53], [11.09, 6.06, 2.04], [7.12, 11.16, 0.57], [6.52, 4.15, 10.12], [6.64, 4.81, 1.33], [7.39, 8.79, 10.02], [3.78, 4.69, 10.62], [6.86, 4.55, 6.93], [3.78, 1.6, 8.38], [1.07, 7.92, 10.81], [11.13, 0.81, 1.94], [8.14, 7.12, 0.81], [11.14, 3.38, 2.41], [1.28, 10.56, 0.1], [9.73, 4.51, 6.86], [7.6, 6.2, 4.97], [6.15, 8.87, 5.12], [1.23, 1.02, 8.46], [2.12, 7.19, 7.44], [7.68, 3.72, 3.99], [8.47, 2.32, 1.57], [9.88, 0.6, 9.12], [2.02, 3.53, 8.32], [5.79, 0.62, 2.83], [10.89, 11.0, 6.79], [4.94, 6.21, 8.51], [8.38, 2.32, 6.18], [1.56, 1.83, 3.52], [3.99, 2.06, 4.01], [0.94, 6.56, 4.43], [8.4, 10.54, 3.53], [10.91, 8.56, 5.78], [4.34, 10.07, 1.38], [2.22, 8.77, 2.14], [4.23, 10.77, 4.52], [0.88, 5.42, 9.68], [6.08, 1.31, 5.34], [2.32, 4.39, 3.2], [0.86, 3.98, 5.3], [3.82, 4.29, 5.87], [6.57, 1.96, 8.03], [5.64, 2.29, 0.67], [9.19, 7.98, 3.3], [5.12, 11.36, 10.3], [1.77, 9.8, 6.73], [4.48, 8.32, 3.28], [7.6, 11.21, 6.84], [9.13, 4.27, 11.31], [10.0, 5.04, 4.39], [4.2, 7.52, 0.64], [10.85, 3.27, 9.08], [1.27, 3.07, 10.97], [0.72, 10.37, 4.33], [0.23, 9.89, 9.27], [8.09, 2.02, 10.37], [3.48, 9.08, 8.57], [3.37, 1.07, 0.77], [10.41, 1.74, 4.39]], "Si": [[2.34, 1.97, 7.81], [0.94, 3.81, 9.56], [5.01, 0.84, 4.21], [4.68, 9.18, 4.65], [10.47, 10.68, 8.39], [3.79, 8.57, 1.79], [0.42, 9.95, 5.85], [0.01, 1.92, 3.11], [2.8, 8.63, 7.18], [7.12, 1.35, 6.64], [0.37, 9.36, 10.85]], "Ta": [[2.69, 3.31, 4.81], [0.35, 4.99, 3.52], [5.32, 0.35, 0.78], [8.23, 4.52, 5.56], [7.32, 3.28, 0.4], [8.45, 7.9, 8.73]]}}, "density": {"method": "The volume that VASP's r²SCAN+rVV10 gave after the learned potential's quench.", "known_error": "It was 4% from the measured density (root mean square) in 45 oxide glasses and dense films.", "g_per_cm3": 5.56}, "thermal_conductivity": {"method": "Calculated by the harmonic theory of Allen and Feldman, in r²SCAN+rVV10 without spin, by our plane-wave PAW DFT code. That relaxed the cell's atoms again at its volume, to 0.003 eV/Å, and found its force constants by perturbation theory, at 500 eV and Γ. They were interpolated to 4×4×4 wavevectors, with the long-ranged forces of the Born charges. A mode's diffusivity sums its couplings to the others by the heat flux, and we gave that sum's delta function a Gaussian's standard deviation of 1.1 meV, which is four spacings of the lower half of the modes. The modes have Bose–Einstein statistics, and the structure is frozen at every temperature. Anharmonicity, the long free paths of sound waves, any electrons' heat and a film's interfaces are left out.", "known_error": "It usually reads low, and it failed its check on films. For about 55 bulk oxide glasses at room temperature, it gave a median 0.8 of the measured value, and 0.65 to 1.1 for eight in ten. About a quarter of those were measured as diffusivities, which we multiplied by our own heat capacities. For 19 oxide and nitride films the median was 0.8 too, but that range was 0.5 to 1.6, and it predicted the changes between one laboratory's films no better than assuming none. In–Zn and In–Ga–Zn oxides read 0.45 to 0.75, and no oxide of Hf or Zr could be checked. Other temperatures are nearly unchecked, and the cold values can be much lower still, as Si₃N₄'s was at 100 K.", "at_300_k_w_per_m_k": 0.659, "along_x_y_and_z_at_300_k_w_per_m_k": [0.622, 0.677, 0.677], "by_temperature_w_per_m_k": {"100 K": 0.371, "150 K": 0.486, "200 K": 0.565, "250 K": 0.62, "300 K": 0.659, "400 K": 0.707, "500 K": 0.735, "600 K": 0.752}}, "dielectric_response": {"method": "Perturbation theory in r²SCAN+rVV10 by our DFT code, on a shifted 2×2×2 mesh, with the ions' part from the harmonic modes at Γ. One soft mode can dominate that part in a cell.", "known_error": "These weren't themselves checked against measurements. In 356 oxide cells both constants were a median 2% above those of a method in VASP, whose static constant erred by about 25% against measured oxides. That one was 1.6 to 1.8 times too high for five of nine films with much La or Zr, and only 0.4 to 0.6 of the four highest measured constants, those of Nb₂O₅, SrTa₂O₆, LaLuO₃ and a bismuth borate.", "electronic_dielectric_constant": 3.59, "static_dielectric_constant": 17.2, "mean_born_charges_e": {"La": 4.11, "O": -2.24, "Si": 3.33, "Ta": 5.46}}, "run_times": ["r²SCAN+rVV10 relaxation, perturbation theory with a field and Allen–Feldman sums in our DFT code (99 atoms): 420 s on 16 vCPUs (AMD EPYC)."]}